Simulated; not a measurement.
{"formula": "HfMo2Al2", "space_group": "P4/mbm", "property": "optical response and colour of a metal", "method": {"name": "r²SCAN", "program": "dft", "known_error": "In our tests on 21 metals, its reflectance near 633 nm missed the measured one by 4 percentage points in the median, but by 19 to 28 in copper, TiN and AuAl₂, and in an earlier test by 38 in VN."}, "notes": ["The spectrum is that of independent particles, without local fields or spin–orbit coupling. The free electrons' damping isn't calculated, but taken as 0.1 eV. The transitions between bands are smeared by 0.1 eV, and their lifetimes, which would smooth peaks and dips, are left out.", "A reflectance is a flat surface's at normal incidence, and the colour is that of its mirror reflection in daylight. They and ε are means over polarisations. The film is free-standing and has that mean ε, and the sunlight is AM1.5G. The sphere is far smaller than the wavelength, and a value for a range is a mean over photon energy.", "The lowest plasmon is taken as the first energy at which ε₁ rises through zero with an ε₂ under 2, or under 5 if that zero is sharp. The strongest peak of energy loss can lie far higher. Over 8 eV ε₁ often grazes zero, so the plasmon can be many eV wide, and another zero could have counted. Its energy hasn't been tested against measurement."], "structure": {"cell": {"a": 6.941, "c": 3.396}, "sites": [["Hf", "2a", 0, 0, 0], ["Mo", "4h", 0.1732, 0.6732, 0.5], ["Al", "4g", 0.3751, 0.8751, 0]], "relaxed_in": "r²SCAN", "starting_structure": "a calculated one from the Alexandria database"}, "values": {"unscreened_plasma_energy_of_free_electrons_eV": 2.27, "least_unscreened_plasma_energy_over_polarisations_eV": 2.02, "polarisation_of_plasmon_and_onset": "along c", "lowest_plasmon_eV": 19.64, "interband_onset_eV": null, "reflectance_percent": {"450 nm": 51, "550 nm": 48, "633 nm": 46, "650 nm": 47}, "permittivity_at_633_nm": {"ε1": 13, "ε2": 17}, "interband_ε2": {"0.5 eV": 25, "0.75 eV": 15, "1 eV": 15, "1.25 eV": 15, "1.5 eV": 18, "2 eV": 17, "3 eV": 21, "5 eV": 10}, "colour_CIELAB": {"L*": 75, "a*": -1, "b*": -3, "C*": 3}, "sunlight_absorbed_by_an_opaque_piece_percent": 51, "daylight_through_a_10_nm_film_percent": 22, "width_of_hyperbolic_range_eV": 0.0, "absorption_of_a_small_sphere_in_water_um2_per_um3": {"400 to 700 nm": 8.8, "700 to 1350 nm": 3.8}, "mean_interband_ε2_from_800_to_2500_nm": 16}, "ground_state": {"method": "r²SCAN", "program": "dft", "energy_above_hull_meV_per_atom": 84, "magnetic_order": "none"}, "notes_on_the_results": {"notes": ["The free electrons' plasma energy is 2.27 eV (2.0 across c and 2.7 along c). The plasmon is given for light polarised along c, where the crystal conducts best. That polarisation's ε₁ first rises through zero at 0.92 eV, but with an ε₂ of 15 that is too damped to count as a plasmon. The lowest zero that is sharp, or has little loss, is the plasmon at 19.64 eV.", "Up to 8 eV, the mean ε₂ of the transitions between bands has a local peak of 23 at 2.8 eV. For light polarised along c, the ε₂ of the transitions between bands is already over 1 at 0.3 eV, the lowest energy that is looked at, so no onset is given. A clear window, in which it stays under 1 just above the plasmon, is looked for only where the plasmon lies under 5 eV.", "The absorption of a small sphere of it in water has no strong, clear peak between 0.5 and 5 eV, but rises to 52 μm² per μm³ by 5 eV. The sphere's plasmon needs ε₁ near −3.5 and a small ε₂.", "From 0.40 eV to 0.92 eV, ε₁ is negative for one polarisation and positive for another, and that is the widest of several such stretches. But to count as hyperbolic it has to be larger in size than ε₂ in both, and no such range is 0.05 eV wide. Within that stretch it comes nearest at 0.56 eV, where ε is 14 + 14i across c and −38 + 41i along c."]}, "run_times": {"this_property": ["r²SCAN single point with independent-particle optics (10 atoms, 350 k-points, 175-point k-mesh for the optics, 142 bands, k·p interpolation between the k-points): 71 s on 4 vCPUs (AMD EPYC)."]}}